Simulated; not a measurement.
{"formula": "SrMg3SiN4", "space_group": "I4_1/a", "property": "formation and cohesive energy", "units": {"formation energy": "eV per atom", "cohesive energy": "eV per atom"}, "notes": ["The measured volume is a single paper's, mostly at room temperature, and other papers' can differ from it by 1 or 2%.", "These energies are for 0 K, without zero-point motion, and without spin–orbit coupling unless their method names it.", "The starting structure is a measured one from the Crystallography Open Database, with 72 atoms in the primitive cell.", "A method without structure_from relaxed the crystal itself. Its time sums all of its runs on this crystal, with any search of magnetic orders. A method with structure_from starts from that ground state, whose runs its time leaves out, and so does one with relaxed_again_from, which then relaxes the crystal by its own method. Runs on elements and free atoms, which many crystals share, are mostly left out too. Machines differ, so like runs' times can differ severalfold. K-points are counted before symmetry."], "calculated": {"the local density approximation": [{"method": "LDA", "program": "our DFT code", "notes": ["Its PAW files were made for PBE, and in tests two programs' LDA formation energies typically differed by 0.01 eV per atom, and by 0.02 in oxides."], "values": {"formation energy": -1.29}, "volume_above_measured_percent": -2.6, "vCPU_hours": 0.66, "longest_run": "Our DFT code, LDA single point (72 atoms, 4×4×4 k-mesh): 33 s on 16 vCPUs (Intel Xeon)"}], "GGAs": [{"method": "AM05", "program": "VASP 6.6.1", "notes": ["H₂ and N₂ may have been run in smaller boxes in this functional, which moves their energies by about 4 and 3 meV per atom."], "values": {"formation energy": -0.979}, "volume_above_measured_percent": 0.9}, {"method": "BLYP", "program": "our DFT code", "values": {"formation energy": -1.032}, "volume_above_measured_percent": 5.1, "vCPU_hours": 0.62, "longest_run": "Our DFT code, BLYP relaxation (72 atoms, 16 k-points, 7 steps): 31 s on 16 vCPUs (Intel Xeon)"}, {"method": "PBE", "program": "VASP 6.6.1", "values": {"formation energy": -0.968}, "volume_above_measured_percent": 3.1}, {"method": "PBE", "program": "our DFT code", "values": {"formation energy": -0.966}, "volume_above_measured_percent": 3.1, "vCPU_hours": 0.62, "longest_run": "Our DFT code, PBE relaxation (72 atoms, 16 k-points, 7 steps): 37 s on 16 vCPUs (AMD EPYC)"}, {"method": "PBEsol", "program": "our DFT code", "values": {"formation energy": -1.083}, "volume_above_measured_percent": 0.5, "vCPU_hours": 0.51, "longest_run": "Our DFT code, PBEsol single point with band energies (72 atoms, 16 k-points, bands at 14 k-points): 24 s on 16 vCPUs (Intel Xeon)"}, {"method": "PBEsol", "program": "VASP 6.6.1", "values": {"formation energy": -1.089}, "volume_above_measured_percent": 0.6}, {"method": "revPBE", "program": "our DFT code", "values": {"formation energy": -0.836}, "volume_above_measured_percent": 5.2, "vCPU_hours": 0.64, "longest_run": "Our DFT code, revPBE single point (72 atoms, 4×4×4 k-mesh): 35 s on 16 vCPUs (Intel Xeon)", "notes_on_the_results": {"notes": ["Its formation energy is from fcc Sr (space group Fm-3m, ferromagnetic in revPBE, unlike the real metal), hcp Mg (space group P6_3/mmc), Si (space group Fd-3m) and N₂ molecules."]}}, {"method": "RPBE", "program": "our DFT code", "values": {"formation energy": -0.815}, "volume_above_measured_percent": 5.8, "vCPU_hours": 0.56, "longest_run": "Our DFT code, RPBE single point with band energies (72 atoms, 16 k-points, bands at 14 k-points): 35 s on 16 vCPUs (AMD EPYC)", "notes_on_the_results": {"notes": ["Its formation energy is from fcc Sr (space group Fm-3m, ferromagnetic in RPBE, unlike the real metal), hcp Mg (space group P6_3/mmc), Si (space group Fd-3m) and N₂ molecules."]}}], "GGAs with dispersion forces": [{"method": "BEEF-vdW", "program": "VASP 6.6.1", "values": {"formation energy": -0.962}, "volume_above_measured_percent": 3.7}, {"method": "optB86b-vdW", "program": "VASP 6.6.1", "values": {"formation energy": -1.153}, "volume_above_measured_percent": 1.4}, {"method": "optB88-vdW", "program": "VASP 6.6.1", "values": {"formation energy": -1.203}, "volume_above_measured_percent": 1.8}, {"method": "PBE+D3", "program": "our DFT code", "values": {"formation energy": -1.105}, "volume_above_measured_percent": -0.2, "vCPU_hours": 0.5, "longest_run": "Our DFT code, PBE+D3 single point (72 atoms, 16 k-points, spin-polarised): 20 s on 16 vCPUs (AMD EPYC)"}, {"method": "rev-vdW-DF2", "program": "VASP 6.6.1", "values": {"formation energy": -1.133}, "volume_above_measured_percent": 1.6}, {"method": "revPBE+D3", "program": "our DFT code", "values": {"formation energy": -1.102}, "volume_above_measured_percent": -1.1, "vCPU_hours": 0.62, "longest_run": "Our DFT code, revPBE+D3 single point (72 atoms, 4×4×4 k-mesh): 34 s on 16 vCPUs (Intel Xeon)"}, {"method": "rVV10", "program": "VASP 6.6.1", "values": {"formation energy": -1.082}, "volume_above_measured_percent": 3.5}, {"method": "vdW-DF-cx", "program": "VASP 6.6.1", "values": {"formation energy": -1.131}, "volume_above_measured_percent": 1.3}, {"method": "vdW-DF2", "program": "VASP 6.6.1", "values": {"formation energy": -1.111}, "volume_above_measured_percent": 6.0}, {"method": "vdW-DF3-opt2", "program": "VASP 6.6.1", "values": {"formation energy": -1.161}, "volume_above_measured_percent": 1.1}], "meta-GGAs": [{"method": "LAK", "program": "VASP 6.6.1", "values": {"formation energy": -1.098}, "volume_above_measured_percent": 1.2}, {"method": "MS2", "program": "VASP 6.6.1", "values": {"formation energy": -1.043}, "volume_above_measured_percent": 0.2}, {"method": "revTPSS", "program": "VASP 6.6.1", "notes": ["In our tests this functional took one or more elements, which it isn't run on, to energies that seem too low by over 0.1 eV per atom. A compound could do the same."], "values": {"formation energy": -1.061}, "volume_above_measured_percent": 1.7}, {"method": "r²SCAN", "program": "our DFT code", "values": {"formation energy": -1.182, "cohesive energy": 4.6}, "volume_above_measured_percent": 0.6, "vCPU_hours": 0.53, "H100_GPU_hours": 0.0011, "longest_run": "Our DFT code, r²SCAN single point (72 atoms, 16 k-points, spin-polarised): 64 s on 4 vCPUs (Intel Xeon 6975P-C)", "notes_on_the_results": {"notes": ["Its formation energy is from fcc Sr (space group Fm-3m, ferromagnetic in r²SCAN, unlike the real metal; the moments lower it by about 8 meV per atom), hcp Mg (space group P6_3/mmc), Si (space group Fd-3m) and N₂ molecules."]}}, {"method": "r²SCAN", "program": "VASP 6.6.1", "values": {"formation energy": -1.19, "cohesive energy": 4.6}, "volume_above_measured_percent": 0.4, "notes_on_the_results": {"notes": ["Its formation energy is from fcc Sr (space group Fm-3m, ferromagnetic in r²SCAN, unlike the real metal; the moments lower it by about 8 meV per atom), hcp Mg (space group P6_3/mmc), Si (space group Fd-3m) and N₂ molecules."]}}, {"method": "r²SCAN", "program": "ABINIT 10.8.3", "notes": ["With this program's PAW files, the formation energies of some oxides, nitrides and fluorides lay 0.04 to 0.07 eV per atom from another program's in tests."], "values": {"formation energy": -1.172}, "volume_above_measured_percent": 1.3, "notes_on_the_results": {"notes": ["Its formation energy is from fcc Sr (space group Fm-3m, ferromagnetic in r²SCAN, unlike the real metal; the moments lower it by about 8 meV per atom), hcp Mg (space group P6_3/mmc), Si (space group Fd-3m) and N₂ molecules."]}}, {"method": "r²SCAN+D3", "program": "our DFT code", "values": {"formation energy": -1.251}, "volume_above_measured_percent": -0.8, "vCPU_hours": 0.57, "longest_run": "Our DFT code, r²SCAN+D3 single point (72 atoms, 4×4×4 k-mesh): 27 s on 16 vCPUs (Intel Xeon)", "notes_on_the_results": {"notes": ["Its formation energy is from fcc Sr (space group Fm-3m, ferromagnetic in r²SCAN+D3, unlike the real metal; the moments lower it by about 8 meV per atom), hcp Mg (space group P6_3/mmc), Si (space group Fd-3m) and N₂ molecules."]}}, {"method": "r²SCAN+D4", "program": "our DFT code", "values": {"formation energy": -1.233}, "volume_above_measured_percent": -0.2, "vCPU_hours": 0.69, "longest_run": "Our DFT code, r²SCAN+D4 single point (72 atoms, 4×4×4 k-mesh): 37 s on 16 vCPUs (Intel Xeon)", "notes_on_the_results": {"notes": ["Its formation energy is from fcc Sr (space group Fm-3m, ferromagnetic in r²SCAN+D4, unlike the real metal; the moments lower it by about 8 meV per atom), hcp Mg (space group P6_3/mmc), Si (space group Fd-3m) and N₂ molecules."]}}, {"method": "r²SCAN+rVV10", "program": "our DFT code", "values": {"formation energy": -1.235, "cohesive energy": 4.72}, "volume_above_measured_percent": 0.0, "vCPU_hours": 0.86, "longest_run": "Our DFT code, r²SCAN+rVV10 relaxation (72 atoms, 16 k-points, 5 steps): 37 s on 16 vCPUs (AMD EPYC)", "notes_on_the_results": {"notes": ["Its formation energy is from fcc Sr (space group Fm-3m, ferromagnetic in r²SCAN+rVV10, unlike the real metal; the moments lower it by about 8 meV per atom), hcp Mg (space group P6_3/mmc), Si (space group Fd-3m) and N₂ molecules."]}}, {"method": "SCAN", "program": "VASP 6.6.1", "values": {"formation energy": -1.205}, "volume_above_measured_percent": -0.2, "notes_on_the_results": {"notes": ["Its formation energy is from fcc Sr (space group Fm-3m, ferromagnetic in SCAN, unlike the real metal), hcp Mg (space group P6_3/mmc), Si (space group Fd-3m) and N₂ molecules."]}}], "hybrid functionals": [{"method": "B3LYP", "program": "our DFT code", "values": {"formation energy": -1.125}, "volume_above_measured_percent": 2.1, "vCPU_hours": 1.6, "H100_GPU_hours": 0.0011, "longest_run": "Our DFT code, B3LYP relaxation (72 atoms, 4 k-points, 5 steps): 95 s on 16 vCPUs (AMD EPYC)"}, {"method": "HSE06", "program": "our DFT code", "values": {"formation energy": -1.038}, "volume_above_measured_percent": 0.2, "vCPU_hours": 1.3, "H100_GPU_hours": 0.0011, "longest_run": "Our DFT code, HSE06 relaxation (72 atoms, 4 k-points, 4 steps): 70 s on 16 vCPUs (AMD EPYC)", "notes_on_the_results": {"notes": ["Its formation energy is from fcc Sr (space group Fm-3m, ferromagnetic in the lowest state that our search found in HSE06, unlike the real metal; the moments lower it by about 5 meV per atom), hcp Mg (space group P6_3/mmc), Si (space group Fd-3m) and N₂ molecules."]}}, {"method": "HSE06", "program": "VASP 6.6.1", "values": {"formation energy": -1.047}, "volume_above_measured_percent": 0.0}, {"method": "HSE06+D3", "program": "our DFT code", "values": {"formation energy": -1.206}, "volume_above_measured_percent": -3.4, "vCPU_hours": 2.1, "longest_run": "Our DFT code, HSE06+D3 relaxation (72 atoms, 4 k-points, 7 steps): 2.2 min on 16 vCPUs (Intel Xeon)", "notes_on_the_results": {"notes": ["Its formation energy is from fcc Sr (space group Fm-3m, ferromagnetic in the lowest state that our search found in HSE06+D3, unlike the real metal; the moments lower it by about 5 meV per atom), hcp Mg (space group P6_3/mmc), Si (space group Fd-3m) and N₂ molecules."]}}, {"method": "HSEsol", "program": "our DFT code", "values": {"formation energy": -1.136}, "volume_above_measured_percent": -1.4, "vCPU_hours": 5.0, "H100_GPU_hours": 0.0011, "longest_run": "Our DFT code, HSEsol relaxation (72 atoms, 4 k-points, 6 steps): 12 min on 16 vCPUs (AMD EPYC)", "notes_on_the_results": {"notes": ["Its formation energy is from fcc Sr (space group Fm-3m, ferromagnetic in the lowest state that our search found in HSEsol, unlike the real metal), hcp Mg (space group P6_3/mmc), Si (space group Fd-3m) and N₂ molecules."]}}, {"method": "PBE0", "program": "our DFT code", "values": {"formation energy": -1.05}, "volume_above_measured_percent": 0.2, "vCPU_hours": 3.5, "H100_GPU_hours": 0.0011, "longest_run": "Our DFT code, PBE0 single point with band energies (72 atoms, 2×2×2 k-mesh, bands at 2 k-points): 3.9 min on 32 vCPUs (Intel Xeon)"}, {"method": "r²SCAN0", "program": "our DFT code", "values": {"formation energy": -1.197}, "volume_above_measured_percent": -0.9, "vCPU_hours": 1.8, "H100_GPU_hours": 0.0011, "longest_run": "Our DFT code, r²SCAN0 relaxation (72 atoms, 4 k-points, 5 steps): 2.4 min on 16 vCPUs (AMD EPYC)", "notes_on_the_results": {"notes": ["Its formation energy is from fcc Sr (space group Fm-3m, ferromagnetic in the lowest state that our search found in r²SCAN0, unlike the real metal), hcp Mg (space group P6_3/mmc), Si (space group Fd-3m) and N₂ molecules."]}}, {"method": "r²SCANh", "program": "our DFT code", "values": {"formation energy": -1.188}, "volume_above_measured_percent": 0.0, "vCPU_hours": 1.4, "H100_GPU_hours": 0.002, "longest_run": "Our DFT code, r²SCANh relaxation (72 atoms, 4 k-points, 5 steps): 1.7 min on 16 vCPUs (AMD EPYC)", "notes_on_the_results": {"notes": ["Its formation energy is from fcc Sr (space group Fm-3m, ferromagnetic in the lowest state that our search found in r²SCANh, unlike the real metal; the moments lower it by about 15 meV per atom), hcp Mg (space group P6_3/mmc), Si (space group Fd-3m) and N₂ molecules."]}}]}, "without_a_value": [{"methods": ["r²SCAN-L in VASP", "OFR2 in VASP"], "why": "It gave no result. The electrons did not reach self-consistency."}]}